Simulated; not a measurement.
{"formula": "YSbAs2", "space_group": "Pm", "property": "optical response and colour of a metal", "method": {"name": "r²SCAN+rVV10", "program": "dft", "known_error": "In our tests on 21 metals, its reflectance near 633 nm missed the measured one by 4 percentage points in the median, but by 19 to 28 in copper, TiN and AuAl₂, and in an earlier test by 38 in VN."}, "notes": ["The spectrum is that of independent particles, without local fields or spin–orbit coupling. The free electrons' damping isn't calculated, but taken as 0.1 eV. The transitions between bands are smeared by 0.1 eV, and their lifetimes, which would smooth peaks and dips, are left out.", "A reflectance is a flat surface's at normal incidence, and the colour is that of its mirror reflection in daylight. They and ε are means over polarisations. The film is free-standing and has that mean ε, and the sunlight is AM1.5G. The sphere is far smaller than the wavelength, and a value for a range is a mean over photon energy."], "structure": {"cell": {"a": 4.19, "b": 4.089, "c": 5.928, "beta": 92.33}, "sites": [["Y", "1a", 0, 0, 0], ["Sb", "1b", 0.3947, 0.5, 0.5608], ["As", "1a", 0.9677, 0, 0.5072], ["As", "1b", 0.4931, 0.5, 0.0139]], "relaxed_in": "r²SCAN+rVV10", "starting_structure": "a calculated one from the Alexandria database"}, "values": {"unscreened_plasma_energy_of_free_electrons_eV": null, "polarisation_of_plasmon_and_onset": "none, as they are those of the mean ε", "lowest_plasmon_eV": null, "interband_onset_eV": null, "reflectance_percent": {"450 nm": 51, "550 nm": 57, "633 nm": 56, "650 nm": 56}, "permittivity_at_633_nm": {"ε1": 18, "ε2": 27}, "interband_ε2": {"0.5 eV": 12, "0.75 eV": 16, "1 eV": 20, "1.25 eV": 22, "1.5 eV": 21, "2 eV": 29, "3 eV": 17, "5 eV": 9.5}, "colour_CIELAB": {"L*": 80, "a*": -1, "b*": 5, "C*": 5}, "sunlight_absorbed_by_an_opaque_piece_percent": 47, "daylight_through_a_10_nm_film_percent": 16, "width_of_hyperbolic_range_eV": 0.0, "absorption_of_a_small_sphere_in_water_um2_per_um3": {"400 to 700 nm": 11, "700 to 1350 nm": 2.3}, "mean_interband_ε2_from_800_to_2500_nm": 19}, "ground_state": {"method": "r²SCAN+rVV10", "program": "dft", "energy_above_hull_meV_per_atom": 73, "magnetic_order": "none"}, "notes_on_the_results": {"notes": ["In this method it is a semimetal, whose few free carriers depend on how the Fermi level is smeared. Their plasma energy comes out about 1.2 eV (1.5 along b, 1.4 along a and 0.3 along c), which is too rough to count as a value, and the plasmon gets none either.", "Up to 8 eV, the mean ε₂ of the transitions between bands has a local peak of 32 at 2.1 eV. It is already over 1 at 0.3 eV, the lowest energy that is looked at, so no onset is given.", "At 633 nm, by axis, ε is −1.0 + 26i along b, 17 + 27i at 10° from a and 39 + 27i nearly perpendicular to the ab plane. Depending on the polarisation, the reflectance runs from 54 to 59%, a contrast of 5 points.", "The absorption of a small sphere of it in water has no strong, clear peak between 0.5 and 5 eV, but rises to 57 μm² per μm³ by 5 eV. The sphere's plasmon needs ε₁ near −3.5 and a small ε₂.", "From 1.89 eV to 3.70 eV, ε₁ is negative for one polarisation and positive for another. But to count as hyperbolic it has to be larger in size than ε₂ in both, and no such range is 0.05 eV wide. Within that stretch it comes nearest at 2.36 eV, where ε is −5.5 + 18i along b and 11 + 21i nearly perpendicular to the ab plane."]}, "run_times": {"this_property": ["r²SCAN+rVV10 single point with independent-particle optics (4 atoms, 594 k-points, 63 bands, k·p interpolation between the k-points): 73 s on 4 vCPUs (AMD EPYC)."]}}